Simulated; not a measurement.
{"formula": "BaRu4As12", "space_group": "Im-3", "property": "band gap", "method": {"name": "HSE06, without phonons or spin–orbit coupling", "program": "dft", "known_error": "In our tests HSE06 closed several narrow gaps, of up to 0.3 eV, and an optical one of 0.75 eV. A zero can also be false where the real crystal has a lower symmetry."}, "structure": {"cell": {"a": 8.585}, "sites": [["Ba", "2a", 0, 0, 0], ["Ru", "8c", 0.25, 0.25, 0.25], ["As", "24g", 0, 0.1512, 0.3535]], "relaxed_in": "r²SCAN", "starting_structure": "a calculated one from the Materials Project"}, "values": {"band_gap_eV": 0.0}, "ground_state": {"method": "r²SCAN", "program": "dft", "energy_above_hull_meV_per_atom": 15, "band_gap_eV": 0.0, "magnetic_order": "none"}, "run_times": {"this_property": ["HSE06 single point with band energies (17 atoms, 4×4×4 k-mesh, bands at 2 k-points): 52 s on 16 vCPUs (AMD EPYC)."]}}